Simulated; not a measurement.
{"material": "I4/m Nb₅Se₄(100) on Fd-3m TiW(100) [bcc (100)]", "family": "joints between two conductors", "design": {"substrate": "TiW", "film": "Nb5Se4", "fit": 1}, "method": "One abrupt interface between two stoichiometric slabs in vacuum, at 0 K, with the film strained to the substrate. Indices are on the axes of each space group's standard setting. Each crystal was relaxed beforehand in r²SCAN+rVV10 in VASP. The learned potential PET-MAD ranked its faces and endings, and with D3 chose the arrangement, and but for magnetic metals and some other magnets set the film's thinning and inner displacements and each slab's far face, which DFT holds as they are. r²SCAN+rVV10 in our DFT code (PAW, 480 eV, dipole correction) relaxed up to 6 Å on each side of the interface, and the same atoms of each slab alone, for up to three pairs of endings. The values are those of the pair with the highest work of separation less the cost of its two cuts, which is the potential's less what the bare slabs gain in DFT.", "check_against_measurements": {"summary": "The works were compared with published values for 30 pairs. The 6 pairs of solid elements, whose values rest on estimated surface energies, were 0.27 J/m² off (root mean square), but the 24 of a metal on a carbide, nitride or boride, mostly measured as liquid drops and then raised by 28% (the median by which the solid metals' calculated surface energies exceed their liquids' measured surface tensions), were 1.3 J/m² too high on average, and their differences hardly beat predicting none (1.15 against 1.26 J/m²). The work functions of 41 faces, nearly all of elements, were 0.31 eV off, and 0.11 eV too low on average. Works between other compounds, and the distance, are unchecked. About a fifth of the library was added after this comparison: most of its magnets, ordered alloys and semimetals, every crystal of over 24 atoms, and those with Pr, Nd or a noble gas.", "properties": {"work of separation": {"bar": "missed, with an error in a change of 1.18 J/m², against a bar of 0.45 and 1.44 for predicting no change", "least_change_taken_as_resolved": "1.45 J/m²"}, "contact potential": {"bar": "missed, with an error in a change of 0.41 eV, against a bar of 0.30 and 0.82 for predicting no change", "least_change_taken_as_resolved": "0.45 eV"}}}, "warnings": ["TiW is a small ordered cell, which stands for a crystal whose mixed atoms are usually disordered.", "Nothing tests how far the two crystals would react in time, or whether this interface could be grown. Other faces, endings or oxygen contents can give very different values."], "caution": "Some of these results are doubtful; see the notes after them.", "substrate": {"formula": "TiW", "space_group": "Fd-3m", "lattice_lengths_A": [6.341, 6.341, 6.341], "face": "(100)", "cells_in_the_ending": 1, "outer_planes_before_relaxing": "TiW, TiW at 1.6 Å", "on_the_relaxed_bare_face": "each element's outermost atom lies at a depth of 0.0 Å for Ti and 0.2 Å for W", "bare_work_function_eV": 3.84}, "film": {"formula": "Nb5Se4", "space_group": "I4/m", "lattice_lengths_A": [9.904, 9.904, 3.444], "face": "(100)", "cells_in_the_ending": 1, "outer_planes_before_relaxing": "Se, Nb at 0.9 Å, Nb at 1.5 Å, Se at 2.2 Å", "on_the_relaxed_bare_face": "each element's outermost atom lies at a depth of 0.0 Å for Se and 1.4 Å for Nb", "note": "The lattice lengths are the unstrained crystal's, and the bare levels the strained film's.", "bare_work_function_eV": 4.02}, "fit": "3 cells of Nb₅Se₄(100) on 5 of TiW(100), with [001] along [01-3], in 100.5 Å² and 161 atoms; the film is strained by +1.2% and −3.0% in the plane and +0.6% along its normal", "values": {"work_of_separation_J_per_m2": 2.09, "shortest_distance_across_A": 2.44, "contact_potential_eV": 0.18}, "standard_errors": {}, "definitions": {"work_of_separation_J_per_m2": "The energy to part the interface into two relaxed slabs, with the film still strained.", "shortest_distance_across_A": "The shortest distance between an atom of the substrate and one of the film.", "contact_potential_eV": "The film's work function less the substrate's, on the bare faces that join."}, "search": ["the learned potential PET-MAD, with D3's dispersion, relaxed 30 placings, and has a work of separation of 2.55 J/m² for this one", "TiW ends, before relaxing and in one cell of its face, in TiW, TiW at 1.6 Å", "Nb₅Se₄ ends, before relaxing and in one cell of its face, in Se, Nb at 0.9 Å, Nb at 1.5 Å, Se at 2.2 Å", "TiW's indices are on its ordered cell's axes, and its (100) is the (100) face of its parent bcc"], "other_endings": [], "bonding": "shortest distance across 2.44 Å (Se–Ti, the film's atom first); contacts within 1.17 times their covalent radii and 0.7 Å of both atoms' shortest: Se–Ti 9.9 per nm² at 2.44–3.01 Å, Se–W 8.0 per nm² at 2.48–3.06 Å, Nb–W 6.0 per nm² at 2.62–3.00 Å, Nb–Ti 8.0 per nm² at 2.66–3.26 Å", "structure": {"cell_A": [[4.484, 8.968, 0.0], [-8.968, 4.484, 0.0], [0.0, 0.0, 43.2]], "symbols": "Ti W Ti W Ti W Ti W Ti W Ti W Ti W Ti W Ti W Ti W Ti W Ti W Ti W Ti W Ti W Ti W Ti W Ti W Ti W Ti W Ti W Ti W Ti W Ti W Ti W Ti W Ti W Ti W Ti W Ti W Ti W Ti W Ti W Ti W Ti W Ti W Ti W Ti W Ti W Ti W Se Nb Nb Se Nb Se Nb Nb Se Se Nb Nb Se Nb Se Nb Nb Se Se Nb Nb Se Nb Se Nb Nb Se Se Nb Nb Se Nb Se Nb Nb Se Se Nb Nb Se Nb Se Nb Nb Se Se Nb Nb Se Nb Se Nb Nb Se Se Nb Nb Se Nb Se Nb Nb Se Se Nb Nb Se Nb Se Nb Nb Se Se Nb Nb Se Nb Se Nb Nb Se", "substrate_atoms": 80, "positions_from_the_learned_potential_A": [[-2.24, 4.48, 7.49], [-4.48, 6.73, 7.74], [-2.24, 6.72, 9.07], [-4.48, 4.48, 9.09], [-4.49, 6.73, 10.66], [-2.24, 4.48, 10.7], [-4.48, 4.48, 12.27], [-2.24, 6.73, 12.27], [-2.27, 4.47, 13.83], [-4.5, 6.71, 13.84], [-2.26, 6.7, 15.38], [-4.55, 4.45, 15.47], [-4.55, 6.7, 16.96], [-2.26, 4.39, 17.0], [-4.7, 4.37, 18.82], [-2.19, 6.58, 18.22], [-2.24, 8.97, 7.49], [-4.48, 11.21, 7.74], [-2.24, 11.21, 9.07], [-4.48, 8.97, 9.09], [-4.49, 11.21, 10.66], [-2.24, 8.97, 10.7], [-4.48, 8.97, 12.27], [-2.24, 11.21, 12.27], [-2.23, 8.99, 13.83], [-4.45, 11.23, 13.85], [-2.22, 11.21, 15.51], [-4.44, 8.99, 15.39], [-4.43, 11.28, 17.04], [-2.16, 8.94, 16.99], [-4.42, 9.01, 18.44], [-2.19, 10.92, 18.71], [-6.72, 4.48, 7.49], [-0.0, 2.24, 7.74], [-6.73, 6.72, 9.07], [-4.48, 13.45, 9.09], [-0.0, 2.24, 10.66], [-6.73, 4.48, 10.7], [-0.0, 0.0, 12.27], [-6.73, 6.73, 12.27], [-6.73, 4.48, 13.88], [-0.0, 2.24, 13.85], [-6.75, 6.74, 15.47], [0.01, 0.03, 15.48], [-0.01, 2.34, 17.09], [-6.78, 4.5, 17.09], [4.17, 9.09, 18.69], [-6.69, 7.05, 18.44], [-6.72, 8.97, 7.49], [-0.0, 6.73, 7.74], [2.24, 6.72, 9.07], [0.0, 4.48, 9.09], [-0.0, 6.73, 10.66], [-6.73, 8.97, 10.7], [0.0, 4.48, 12.27], [2.24, 6.73, 12.27], [-6.71, 8.96, 13.82], [0.0, 6.72, 13.82], [2.29, 6.74, 15.38], [-0.02, 4.46, 15.37], [0.04, 6.7, 16.87], [2.24, 4.58, 16.91], [0.05, 4.71, 18.77], [2.25, 6.71, 18.36], [2.25, 8.97, 7.49], [-0.0, 11.21, 7.74], [-2.24, 2.24, 9.07], [0.0, 8.97, 9.09], [-0.0, 11.21, 10.66], [2.24, 8.97, 10.7], [-0.0, 8.97, 12.27], [-2.24, 2.24, 12.27], [2.26, 8.99, 13.84], [-4.49, 2.25, 13.86], [-2.26, 2.27, 15.46], [0.03, 8.99, 15.4], [0.01, 11.17, 17.14], [2.25, 8.99, 16.98], [0.22, 8.76, 18.62], [-2.23, 2.29, 18.62], [-2.21, 6.25, 35.71], [-2.9, 8.46, 34.31], [-0.68, 7.36, 33.79], [-3.74, 10.75, 33.07], [-1.41, 9.6, 32.24], [-0.44, 5.37, 31.96], [-3.92, 8.98, 31.07], [-0.95, 7.49, 30.43], [-6.13, 10.08, 30.27], [-1.89, 9.83, 29.51], [1.93, 7.92, 29.44], [-4.13, 10.95, 28.71], [-0.2, 7.11, 28.02], [2.32, 5.86, 27.44], [-4.12, 9.08, 26.85], [1.3, 8.24, 26.17], [-4.8, 11.29, 25.5], [-2.35, 6.31, 25.21], [1.78, 6.13, 24.59], [-3.29, 8.64, 24.46], [-0.38, 7.24, 23.63], [-3.94, 10.86, 23.15], [-1.44, 9.62, 22.5], [-0.41, 5.43, 21.61], [-3.89, 9.07, 21.3], [-1.47, 7.78, 20.46], [-4.62, 11.16, 19.83], [-3.71, 3.26, 35.71], [-4.4, 5.47, 34.31], [-2.17, 4.37, 33.79], [-5.23, 7.76, 33.07], [-2.91, 6.61, 32.24], [-1.94, 2.38, 31.96], [-5.41, 5.99, 31.07], [-2.45, 4.5, 30.43], [-7.63, 7.1, 30.27], [-3.38, 6.84, 29.51], [0.43, 4.93, 29.44], [-5.62, 7.96, 28.71], [-1.69, 4.12, 28.02], [0.83, 2.87, 27.44], [-5.62, 6.1, 26.85], [-0.2, 5.25, 26.17], [-6.28, 8.29, 25.46], [-3.83, 3.34, 25.2], [0.3, 3.14, 24.59], [-4.79, 5.66, 24.44], [-1.83, 4.22, 23.6], [-5.45, 7.87, 23.03], [-2.91, 6.6, 22.48], [-1.94, 2.36, 21.56], [-5.44, 5.84, 21.45], [-2.55, 4.63, 20.36], [-4.11, 6.94, 19.72], [-0.72, 9.24, 35.71], [-1.41, 11.45, 34.31], [0.82, 10.35, 33.79], [-6.73, 4.77, 33.07], [-4.4, 3.62, 32.24], [1.05, 8.36, 31.96], [-2.42, 11.96, 31.07], [0.54, 10.48, 30.43], [-4.64, 13.07, 30.27], [-4.88, 3.85, 29.51], [-1.06, 1.94, 29.44], [-7.11, 4.97, 28.71], [1.29, 10.1, 28.02], [3.82, 8.85, 27.44], [-2.63, 12.07, 26.85], [-1.69, 2.26, 26.17], [-7.8, 5.31, 25.5], [-0.87, 9.32, 25.26], [3.27, 9.11, 24.59], [-1.78, 11.65, 24.47], [1.1, 10.19, 23.62], [-7.01, 4.85, 23.16], [-4.35, 3.6, 22.43], [0.9, 8.45, 21.5], [-2.44, 11.93, 21.34], [0.16, 10.76, 20.37], [-7.11, 4.95, 19.73]], "relaxed_positions_A": [[-2.24, 4.48, 7.49], [-4.48, 6.73, 7.74], [-2.24, 6.72, 9.07], [-4.48, 4.48, 9.09], [-4.49, 6.73, 10.66], [-2.24, 4.48, 10.7], [-4.48, 4.48, 12.27], [-2.24, 6.73, 12.27], [-2.27, 4.47, 13.85], [-4.5, 6.72, 13.82], [-2.25, 6.69, 15.39], [-4.53, 4.45, 15.49], [-4.52, 6.7, 16.97], [-2.25, 4.39, 17.04], [-4.64, 4.43, 18.76], [-2.15, 6.58, 18.26], [-2.24, 8.97, 7.49], [-4.48, 11.21, 7.74], [-2.24, 11.21, 9.07], [-4.48, 8.97, 9.09], [-4.49, 11.21, 10.66], [-2.24, 8.97, 10.7], [-4.48, 8.97, 12.27], [-2.24, 11.21, 12.27], [-2.23, 8.97, 13.84], [-4.46, 11.22, 13.84], [-2.2, 11.21, 15.5], [-4.43, 8.98, 15.39], [-4.42, 11.25, 17.05], [-2.15, 8.93, 16.99], [-4.42, 9.02, 18.45], [-2.16, 10.97, 18.69], [-6.72, 4.48, 7.49], [-0.0, 2.24, 7.74], [-6.73, 6.72, 9.07], [-4.48, 13.45, 9.09], [-0.0, 2.24, 10.66], [-6.73, 4.48, 10.7], [0.0, 0.0, 12.27], [-6.73, 6.73, 12.27], [-6.73, 4.48, 13.88], [-0.0, 2.25, 13.84], [-6.75, 6.72, 15.47], [0.02, 0.02, 15.5], [-0.02, 2.33, 17.11], [-6.76, 4.49, 17.05], [4.18, 9.08, 18.71], [-6.71, 7.03, 18.41], [-6.72, 8.97, 7.49], [-0.0, 6.73, 7.74], [2.24, 6.72, 9.07], [0.0, 4.48, 9.09], [-0.0, 6.73, 10.66], [-6.73, 8.97, 10.7], [0.0, 4.48, 12.27], [2.24, 6.73, 12.27], [-6.72, 8.95, 13.82], [0.01, 6.72, 13.81], [2.29, 6.73, 15.41], [-0.02, 4.47, 15.4], [0.06, 6.7, 16.9], [2.24, 4.55, 16.9], [0.04, 4.69, 18.81], [2.28, 6.68, 18.35], [2.25, 8.97, 7.49], [-0.0, 11.21, 7.74], [-2.24, 2.24, 9.07], [0.0, 8.97, 9.09], [-0.0, 11.21, 10.66], [2.24, 8.97, 10.7], [0.0, 8.97, 12.27], [-2.24, 2.24, 12.27], [2.26, 8.98, 13.85], [-4.48, 2.24, 13.85], [-2.26, 2.26, 15.48], [0.03, 8.98, 15.44], [0.03, 11.16, 17.17], [2.25, 8.99, 17.0], [0.23, 8.77, 18.68], [-2.25, 2.27, 18.65], [-2.23, 6.27, 35.76], [-2.92, 8.48, 34.37], [-0.7, 7.37, 33.85], [-3.76, 10.77, 33.12], [-1.44, 9.61, 32.29], [-0.46, 5.38, 32.02], [-3.94, 8.99, 31.12], [-0.97, 7.51, 30.49], [-6.16, 10.1, 30.33], [-1.91, 9.84, 29.56], [1.91, 7.94, 29.49], [-4.15, 10.97, 28.76], [-0.22, 7.13, 28.08], [2.3, 5.88, 27.49], [-4.15, 9.1, 26.91], [1.27, 8.25, 26.22], [-4.83, 11.31, 25.57], [-2.39, 6.34, 25.3], [1.75, 6.15, 24.63], [-3.33, 8.67, 24.49], [-0.42, 7.26, 23.71], [-4.03, 10.9, 23.18], [-1.48, 9.64, 22.54], [-0.43, 5.45, 21.68], [-3.9, 9.06, 21.37], [-1.52, 7.78, 20.5], [-4.57, 11.16, 19.84], [-3.73, 3.28, 35.76], [-4.42, 5.49, 34.37], [-2.19, 4.38, 33.85], [-5.26, 7.78, 33.12], [-2.93, 6.62, 32.29], [-1.96, 2.39, 32.02], [-5.43, 6.0, 31.12], [-2.47, 4.52, 30.49], [-7.65, 7.11, 30.33], [-3.41, 6.86, 29.56], [0.41, 4.95, 29.49], [-5.64, 7.98, 28.76], [-1.72, 4.14, 28.08], [0.8, 2.89, 27.49], [-5.64, 6.11, 26.91], [-0.22, 5.26, 26.22], [-6.29, 8.3, 25.51], [-3.86, 3.35, 25.27], [0.27, 3.16, 24.65], [-4.84, 5.67, 24.47], [-1.86, 4.26, 23.69], [-5.5, 7.88, 23.07], [-2.93, 6.62, 22.54], [-1.95, 2.37, 21.57], [-5.43, 5.8, 21.48], [-2.59, 4.66, 20.43], [-4.14, 6.93, 19.69], [-0.74, 9.26, 35.76], [-1.43, 11.47, 34.37], [0.8, 10.36, 33.85], [-6.75, 4.79, 33.12], [-4.43, 3.64, 32.29], [1.03, 8.37, 32.02], [-2.44, 11.98, 31.12], [0.52, 10.5, 30.49], [-4.66, 13.09, 30.33], [-4.9, 3.87, 29.56], [-1.08, 1.96, 29.49], [-7.14, 4.99, 28.76], [1.27, 10.12, 28.08], [3.79, 8.86, 27.49], [-2.65, 12.09, 26.91], [-1.71, 2.27, 26.22], [-7.83, 5.32, 25.57], [-0.9, 9.35, 25.3], [3.23, 9.14, 24.62], [-1.82, 11.71, 24.47], [1.08, 10.22, 23.68], [-7.14, 4.93, 23.17], [-4.37, 3.61, 22.5], [0.86, 8.47, 21.53], [-2.45, 11.96, 21.45], [0.13, 10.79, 20.41], [-7.02, 4.87, 19.7]], "largest_force_eV_per_A": 0.078}, "notes_on_the_results": {"warnings": ["The joined cell has rearranged, moving an atom of Se in Nb₅Se₄ by 2.9 Å, and another search could end elsewhere.", "The crystals have begun to react or mix, and the values include that. These atoms have lost at least half of their shortest bonds to their own crystal, and are bonded to the other: 2 Se of Nb₅Se₄ (from Nb to Ti)."]}, "run_times": ["structure search with the learned potential PET-MAD and D3 (161 atoms): 305 s on 16 vCPUs (Intel Xeon).", "r²SCAN+rVV10 relaxation of a slab in our DFT code, 3 runs (80 to 161 atoms): 182 to 916 s each on 16 vCPUs (Intel Xeon).", "r²SCAN+rVV10 single point of a slab in our DFT code (161 atoms): 224 s on 60 vCPUs (Intel Xeon).", "r²SCAN+rVV10 single point of a slab in our DFT code, 2 runs (80 to 81 atoms): 208 to 217 s each on 16 vCPUs (Intel Xeon)."]}